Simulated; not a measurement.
{"formula": "SrAu3Ge2", "space_group": "C2/m", "property": "optical response and colour of a metal", "method": {"name": "r²SCAN", "program": "dft", "known_error": "In our tests on 21 metals, its reflectance near 633 nm missed the measured one by 4 percentage points in the median, but by 19 to 28 in copper, TiN and AuAl₂, and in an earlier test by 38 in VN."}, "notes": ["The spectrum is that of independent particles, without local fields or spin–orbit coupling. The free electrons' damping isn't calculated, but taken as 0.1 eV. The transitions between bands are smeared by 0.1 eV, and their lifetimes, which would smooth peaks and dips, are left out.", "A reflectance is a flat surface's at normal incidence, and the colour is that of its mirror reflection in daylight. They and ε are means over polarisations. The film is free-standing and has that mean ε, and the sunlight is AM1.5G. The sphere is far smaller than the wavelength, and a value for a range is a mean over photon energy.", "r²SCAN puts the filled d bands of Au too high, so any transitions from them begin too low, in a true metal by some tenths of an eV.", "The lowest plasmon is taken as the first energy at which ε₁ rises through zero with an ε₂ under 2, or under 5 if that zero is sharp. The strongest peak of energy loss can lie far higher. Over 8 eV ε₁ often grazes zero, so the plasmon can be many eV wide, and another zero could have counted. Its energy hasn't been tested against measurement."], "structure": {"cell": {"a": 16.701, "b": 4.47, "c": 7.543, "beta": 114.36}, "sites": [["Sr", "4i", 0.1521, 0, 0.0759], ["Au", "4i", 0.0444, 0, 0.3616], ["Au", "4i", 0.3184, 0, 0.5905], ["Au", "4i", 0.3803, 0, 0.2749], ["Ge", "4i", 0.1887, 0, 0.677], ["Ge", "4i", 0.489, 0, 0.8231]], "relaxed_in": "r²SCAN", "starting_structure": "a calculated one from the Alexandria database"}, "values": {"unscreened_plasma_energy_of_free_electrons_eV": 4.25, "least_unscreened_plasma_energy_over_polarisations_eV": 3.28, "polarisation_of_plasmon_and_onset": "in the direction in which the crystal conducts best", "lowest_plasmon_eV": 13.08, "interband_onset_eV": null, "reflectance_percent": {"450 nm": 48, "550 nm": 56, "633 nm": 57, "650 nm": 57}, "permittivity_at_633_nm": {"ε1": -4.2, "ε2": 18}, "interband_ε2": {"0.5 eV": 68, "0.75 eV": 36, "1 eV": 27, "1.25 eV": 22, "1.5 eV": 19, "2 eV": 17, "3 eV": 9.8, "5 eV": 6.3}, "plasmonic_quality_−ε1/ε2_at_633_nm": 0.24, "colour_CIELAB": {"L*": 79, "a*": 0, "b*": 7, "C*": 7}, "sunlight_absorbed_by_an_opaque_piece_percent": 41, "daylight_through_a_10_nm_film_percent": 30, "width_of_hyperbolic_range_eV": 0.0, "absorption_of_a_small_sphere_in_water_um2_per_um3": {"400 to 700 nm": 21, "700 to 1350 nm": 6.3}, "mean_interband_ε2_from_800_to_2500_nm": 31}, "ground_state": {"method": "r²SCAN", "program": "dft", "energy_above_hull_meV_per_atom": 63, "magnetic_order": "none"}, "notes_on_the_results": {"notes": ["The free electrons' plasma energy is 4.25 eV (5.5 along b, 3.7 at 10° from a and 3.3 nearly perpendicular to the ab plane). The plasmon is given for light polarised in the direction in which the crystal conducts best. With the transitions between bands, the lowest plasmon lies at 13.08 eV, where that polarisation's ε₁ rises through zero and ε₂, with the free electrons' part, is 1.1.", "For light polarised in the direction in which the crystal conducts best, the ε₂ of the transitions between bands is already over 1 at 0.3 eV, the lowest energy that is looked at, so no onset is given. A clear window, in which it stays under 1 just above the plasmon, is looked for only where the plasmon lies under 5 eV.", "At 633 nm, by axis, ε is −9.5 + 16i along b, −4.3 + 24i at 17° from a and 1.2 + 14i at 41° from c. Depending on the polarisation, the reflectance runs from 46 to 64%, a contrast of 18 points.", "The absorption of a small sphere of it in water has no strong, clear peak between 0.5 and 5 eV, but rises to 79 μm² per μm³ by 5 eV. The sphere's plasmon needs ε₁ near −3.5 and a small ε₂.", "From 1.39 eV to 4.68 eV, ε₁ is negative for one polarisation and positive for another. But to count as hyperbolic it has to be larger in size than ε₂ in both, and no such range is 0.05 eV wide. Within that stretch it comes nearest at 1.64 eV, where ε is −12 + 20i along b and 4.5 + 23i nearly perpendicular to the bc plane."]}, "run_times": {"this_property": ["r²SCAN single point with independent-particle optics (12 atoms, 240 k-points, 60-point k-mesh for the optics, 180 bands, k·p interpolation between the k-points): 47 s on 16 vCPUs (AMD EPYC)."]}}